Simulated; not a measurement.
{"material": "amorphous In₂O₃", "defect": "interstitial Cu", "method": "These results are calculated by density functional theory, in the hybrid HSE06 unless a key names another functional. The film is modelled by 6 periodic cells, with no surface, which were chosen from 8 for a low energy and a wide gap. First the learned potential PET-MAD-S 1.6 quenched them from the melt at about 60 K/ps, with springs to keep hot anions from pairing. r²SCAN then aged each by keeping whichever of over 100 local disturbances lowered it, and r²SCAN+rVV10 relaxed it to zero stress. Plain r²SCAN then relaxed its atoms once more. Each site is a random hollow of a cell. The film only relaxes about the defect, and isn't melted or annealed with it, so an impurity that was there during growth may be bonded otherwise. The search can move the defect by a bond or more, and to another place at each charge. Our plane-wave PAW DFT code relaxed each charge at fixed volume and spin, first in r²SCAN (500 eV) from distorted starts and from the neighbouring charges' structures, and then in HSE06 (450 eV) from the best of those, at the k-point (¼, ¼, ¼), with Γ too for the band edges. Spin–orbit coupling and zero-point motion are left out. Charged cells have Kumagai and Oba's correction, and vertical levels that of Gake et al., both in our own code, with the film's dielectric constants from perturbation theory in r²SCAN, at Γ in one to three of its cells.", "known_error": "In our tests, mostly on vacancies, H and main-group guests in oxides and nitrides, a site's thermodynamic level in HSE06 moved by 0.05 eV in VASP at the same structures (root mean square), by 0.2 in a cell four times as large, and by 0.2 with 60% more starts, which moved a mean of six sites by 0.1. Most hardly moved, and a few by 1 eV or more. Those starts moved HSE06's vertical levels by 0.4 eV, and formation energies in both HSE06 and r²SCAN by 0.2, apart from two sites in Si₃N₄. Where we compared them, HSE06's gaps of such cells lay from about 1.5 eV under measured ones (SiO₂ and AlN) to about 1 over (Nb₂O₅), so whether a level near an edge is in a real film's gap isn't settled.", "check_against_measurements": "In HSE06, eleven vertical levels in amorphous oxides were 0.9 eV from measured absorption, photoemission and detrapping energies (root mean square), which misses our bar of 0.6, though an absorption also has the attraction that these leave out. The error in a change was 1.2 eV, against 2.1 for predicting none. HSE06's thermodynamic levels in two silicate glasses failed against redox potentials in melts: under 80% of pairs were in order, and changes were worse than predicting none. A melt compensates each charge and these cells don't, and the errors follow the defect's charge, by about 1 eV for each unit.", "definitions": "A level is the Fermi level at which two relaxed charges are equal in energy, whatever barrier lies between them. A vertical level keeps the atoms of its first charge, and has no attraction between electron and hole. Each method's edges are its own highest filled and lowest empty levels of the same cell with nothing added. They can be tail states, and they and the film's own traps can lie on the miscoordinated atoms that a fast quench leaves. U is the level at which a charge gains an electron less that at which it loses one. It is given only at sites where every carrier is on or beside the defect, and the spin on the Cu changes in both steps with no bond between anions made or broken, so its mean needn't be the difference of the mean levels. A carrier counts as spread if under about half of it lies in a sphere of 15 atoms' volume. So small a cell can't hold a shallow, hydrogen-like state. A state with no unpaired electron is spin-restricted. Each method has its own state of each charge, which is the lowest that it found, except that one with a spread carrier has to be 0.7 eV lower to count, and one with a carrier trapped elsewhere 0.5 eV. Charges that weren't tried can be lower, as the film itself can trap further carriers. A bond is any contact within 0.45 Å of the covalent radii's sum that no third atom bridges at over 80°. Formation energies have the Fermi level at the method's own valence edge, and exchange atoms with fcc Cu. They leave out what the glass itself gained, where undoing the defect shows a gain. If the Cu held all the change, its formal valence would be the charge. An atom's spin or share is that in its Voronoi cell.", "charges_tried": ["+3", "+2", "+1", "0", "−1"], "site": "2 of 6", "place_angstrom": [6.93, 10.45, 3.82], "the_host_cells_atoms_by_number_of_bonds_in_r2scan": {"In": {"5": 19, "6": 22, "7": 1}, "O": {"3": 18, "4": 45}}, "structure_before_relaxing_made_from_the_r2scan_host": {"lattice_angstrom": [[11.011, 0.068, -0.165], [0.068, 11.144, -0.133], [-0.165, -0.133, 11.095]], "positions_angstrom": {"In1": [7.03, -0.02, 6.07], "In2": [4.35, 1.04, 2.38], "In3": [1.5, 3.74, 6.11], "In4": [4.07, 0.59, 5.66], "In5": [9.76, 1.9, 5.85], "In6": [2.06, 3.99, 1.46], "In7": [8.96, 6.76, 9.19], "In8": [4.43, 3.68, 4.16], "In9": [1.28, 1.37, 3.25], "In10": [10.32, 9.56, 10.02], "In11": [4.22, 0.92, 9.65], "In12": [7.34, 2.62, 3.41], "In13": [8.69, 1.76, 9.04], "In14": [-0.02, 4.13, 9.11], "In15": [7.25, 8.34, 1.1], "In16": [4.7, 8.83, 3.57], "In17": [3.18, 4.11, 9.5], "In18": [10.09, 4.4, 3.82], "In19": [7.63, 0.73, 0.72], "In20": [4.25, 5.98, 6.35], "In21": [1.49, 9.85, 4.96], "In22": [9.9, 9.94, 6.85], "In23": [6.92, 6.03, 3.45], "In24": [5.56, 6.45, 9.33], "In25": [1.92, 6.56, 4.07], "In26": [0.68, 6.75, 7.15], "In27": [6.13, 3.58, 0.26], "In28": [6.62, 7.95, 6.31], "In29": [1.81, 6.92, 10.54], "In30": [9.26, 10.92, 3.19], "In31": [5.74, 3.12, 7.5], "In32": [9.79, 3.22, 0.81], "In33": [9.64, 7.81, 4.27], "In34": [10.13, 6.5, 1.19], "In35": [7.06, 9.64, 9.37], "In36": [8.12, 4.97, 6.66], "In37": [1.24, 9.05, 1.87], "In38": [1.43, 0.95, 7.62], "In39": [1.14, 0.89, 10.77], "In40": [4.53, 5.98, 1.22], "In41": [3.15, 8.77, 7.74], "In42": [4.33, 9.76, 0.11], "O43": [5.11, 10.19, 2.05], "O44": [9.52, 5.24, 10.54], "O45": [8.65, 11.01, 9.92], "O46": [2.85, 0.16, 3.95], "O47": [2.54, 7.28, 6.13], "O48": [4.61, 4.86, 8.09], "O49": [2.59, 8.57, 3.64], "O50": [8.52, 7.2, 2.42], "O51": [8.08, 10.14, 1.71], "O52": [0.18, 7.49, 3.02], "O53": [2.35, 1.99, 9.32], "O54": [7.79, 3.33, 7.94], "O55": [5.53, 1.05, 7.16], "O56": [5.88, -0.08, 10.57], "O57": [8.72, 9.61, 4.87], "O58": [3.71, 6.19, 10.29], "O59": [3.35, 0.65, 0.51], "O60": [6.16, 1.99, 1.69], "O61": [5.39, 7.1, 4.83], "O62": [9.91, 8.45, 8.28], "O63": [7.83, 2.53, 10.87], "O64": [9.98, 5.62, 7.68], "O65": [8.27, 4.38, 2.69], "O66": [6.4, 5.63, 0.02], "O67": [8.12, 6.62, 5.2], "O68": [0.27, 2.66, 4.56], "O69": [1.69, 4.87, 7.91], "O70": [3.0, 2.7, 2.93], "O71": [0.55, 10.55, 0.57], "O72": [0.06, 2.7, 7.42], "O73": [5.48, 9.96, 5.2], "O74": [7.41, 9.51, 7.35], "O75": [1.59, 7.82, 8.71], "O76": [5.72, 7.46, 2.23], "O77": [2.99, 4.85, 5.04], "O78": [5.36, 1.8, 4.26], "O79": [8.74, 3.63, 5.21], "O80": [0.32, 10.54, 3.27], "O81": [2.81, 2.13, 6.41], "O82": [2.68, 5.85, 2.25], "O83": [4.92, 7.66, 7.63], "O84": [0.08, 0.13, 6.09], "O85": [0.31, 5.56, 5.18], "O86": [8.73, 0.65, 7.25], "O87": [5.87, 4.4, 5.75], "O88": [5.76, 8.32, 10.48], "O89": [10.94, 4.69, 1.92], "O90": [8.12, 1.07, 4.62], "O91": [10.43, 2.46, 10.0], "O92": [9.04, 1.66, 2.17], "O93": [0.21, 7.83, 0.25], "O94": [3.97, 3.93, 0.47], "O95": [3.68, 10.12, 9.2], "O96": [0.08, 8.41, 5.86], "O97": [0.82, 2.22, 1.38], "O98": [8.41, 8.28, 10.51], "O99": [1.36, 4.76, 10.62], "O100": [7.26, 6.47, 7.96], "O101": [0.39, 10.95, 8.88], "O102": [2.91, 8.42, 0.78], "O103": [5.14, 2.74, 9.5], "O104": [5.55, 4.65, 2.72], "O105": [2.72, 10.44, 6.56], "Cu106": [6.93, 10.45, 3.82]}}, "gap_in_hse06_ev": 2.09, "gap_in_r2scan_ev": 1.08, "levels": [{"charges": "+3/+2", "above_valence_edge_in_hse06_ev": 0.45, "below_conduction_edge_in_hse06_ev": 1.65, "above_valence_edge_in_r2scan_ev": 0.12}, {"charges": "+2/+1", "above_valence_edge_in_hse06_ev": 2.28, "below_conduction_edge_in_hse06_ev": -0.19, "above_valence_edge_in_r2scan_ev": 1.52, "notes_on_hse06": ["Here it lies above the conduction edge, so charge +1 is at best metastable."]}, {"charges": "+1/0", "above_valence_edge_in_hse06_ev": null, "below_conduction_edge_in_hse06_ev": null, "notes_on_hse06": ["Here there is no value, as a carrier is spread over the cell at charge 0."]}, {"charges": "0/−1", "above_valence_edge_in_hse06_ev": null, "below_conduction_edge_in_hse06_ev": null, "notes_on_hse06": ["Here there is no value, as a carrier is spread over the cell at charge 0 and −1."]}], "vertical_levels": [{"from_charge": "+3", "to_charge": "+2", "above_valence_edge_in_hse06_ev": 1.56, "below_conduction_edge_in_hse06_ev": 0.53}, {"from_charge": "+2", "to_charge": "+3", "above_valence_edge_in_hse06_ev": -0.64, "below_conduction_edge_in_hse06_ev": 2.73, "notes_on_hse06": ["Here it lies within the valence band."]}, {"from_charge": "+1", "to_charge": "+2", "above_valence_edge_in_hse06_ev": 0.84, "below_conduction_edge_in_hse06_ev": 1.25}], "u_by_charge_in_hse06_ev": {"+2": 1.83}, "states_in_hse06": [{"charge": "+3", "unpaired_electrons": 0, "carriers": "on or beside the defect", "lowest_of_the_charges_tried_at_fermi_levels": "below 0.45 eV", "formation_energy_in_r2scan_ev": -2.24, "correction_included_in_hse06_ev": 1.47, "bonds_of_the_added_Cu": "O at 1.81, O at 1.85, O at 1.85, O at 1.86 Å", "other_minima": [{"uncorrected_energy_over_this_in_hse06_ev": 0.25, "unpaired_electrons": 2, "carriers": "some trapped elsewhere in the film"}], "unpaired_electrons_tried_in_either_method": [0, 2], "starts": {"HSE06": 2, "r²SCAN": 17}, "largest_force_ev_per_angstrom": 0.031, "relaxed_positions_of_atoms_that_moved_over_0.15_angstrom": {"In10": [10.26, 9.52, 10.15], "In15": [7.2, 7.76, 0.85], "In16": [4.53, 8.63, 3.57], "In22": [10.23, 10.07, 7.16], "In30": [9.44, 11.02, 3.02], "O43": [5.31, 10.21, 2.25], "O50": [8.5, 7.04, 2.35], "O51": [7.91, 10.11, 1.77], "O57": [8.36, 9.56, 4.24], "O73": [5.83, 9.96, 4.77], "O96": [-0.14, 8.51, 5.86], "Cu106": [6.85, 9.97, 3.23]}}, {"charge": "+2", "unpaired_electrons": 1, "carriers": "on or beside the defect", "lowest_of_the_charges_tried_at_fermi_levels": "above 0.45 eV", "formation_energy_in_r2scan_ev": -2.12, "correction_included_in_hse06_ev": 0.79, "bonds_of_the_added_Cu": "O at 1.92, O at 1.96, O at 1.96, O at 2.00 Å", "atoms_with_most_spin": [{"atom": "Cu106", "spin": 0.67}], "unpaired_electrons_tried_in_either_method": [1], "starts": {"HSE06": 1, "r²SCAN": 10}, "largest_force_ev_per_angstrom": 0.013, "relaxed_positions_of_atoms_that_moved_over_0.15_angstrom": {"In15": [7.25, 8.11, 1.0], "In16": [4.54, 8.67, 3.58], "In22": [10.22, 10.06, 7.13], "In30": [9.39, 11.01, 3.06], "O57": [8.39, 9.59, 4.37], "O73": [5.66, 10.07, 4.87], "O96": [-0.07, 8.5, 5.88], "Cu106": [6.79, 10.07, 3.27]}}, {"charge": "+1", "unpaired_electrons": 0, "carriers": "on or beside the defect", "formation_energy_in_r2scan_ev": -0.6, "correction_included_in_hse06_ev": 0.28, "bonds_of_the_added_Cu": "O at 1.92, O at 1.94, O at 2.13 Å", "other_minima": [{"uncorrected_energy_over_this_in_hse06_ev": 0.24, "unpaired_electrons": 2, "carriers": "some away from the defect"}], "unpaired_electrons_tried_in_either_method": [0, 2], "starts": {"HSE06": 2, "r²SCAN": 12}, "largest_force_ev_per_angstrom": 0.012, "relaxed_positions_of_atoms_that_moved_over_0.15_angstrom": {"In16": [4.6, 8.7, 3.57], "In22": [10.06, 9.98, 6.9], "In28": [6.68, 7.85, 6.41], "O43": [4.93, 10.17, 2.06], "O51": [7.93, 10.16, 1.87], "O62": [9.79, 8.53, 8.32], "O65": [8.23, 4.37, 2.83], "O73": [5.59, 10.13, 4.91], "O74": [7.23, 9.53, 7.37], "O79": [8.85, 3.68, 5.35], "Cu106": [6.66, 10.34, 3.3]}}, {"charge": "0", "unpaired_electrons": 1, "carriers": "some spread over the cell", "bonds_of_the_added_Cu": "O at 1.93, O at 1.95, O at 2.13 Å", "atoms_with_most_spin": [{"atom": "Cu106", "spin": 0.03}], "other_minima": [{"uncorrected_energy_over_this_in_hse06_ev": 0.23, "unpaired_electrons": 1}], "unpaired_electrons_tried_in_either_method": [1], "starts": {"HSE06": 3, "r²SCAN": 12}, "largest_force_ev_per_angstrom": 0.008, "relaxed_positions_of_atoms_that_moved_over_0.15_angstrom": {"In16": [4.6, 8.7, 3.57], "In22": [10.05, 9.97, 6.88], "In28": [6.69, 7.85, 6.4], "O43": [4.93, 10.17, 2.06], "O51": [7.92, 10.16, 1.86], "O73": [5.58, 10.12, 4.92], "O74": [7.24, 9.53, 7.37], "Cu106": [6.65, 10.35, 3.3]}}, {"charge": "−1", "unpaired_electrons": 0, "carriers": "some spread over the cell", "bonds_of_the_added_Cu": "O at 1.95, O at 1.97, O at 2.12 Å", "unpaired_electrons_tried_in_either_method": [0], "starts": {"HSE06": 2, "r²SCAN": 12}, "largest_force_ev_per_angstrom": 0.014, "relaxed_positions_of_atoms_that_moved_over_0.15_angstrom": {"In16": [4.6, 8.69, 3.57], "In28": [6.69, 7.85, 6.39], "O43": [4.93, 10.17, 2.06], "O51": [7.92, 10.16, 1.85], "O73": [5.57, 10.12, 4.94], "O74": [7.26, 9.53, 7.37], "Cu106": [6.64, 10.36, 3.3]}}]}